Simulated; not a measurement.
{"formula": "VO2", "space_group": "P2_1/c", "property": "lattice thermal conductivity", "of": {"temperature_K": 300}, "method": {"name": "the phonons' Boltzmann equation with three-phonon, four-phonon and isotope scattering but none by spins, and wave-like tunnelling between branches, on forces from r²SCAN+U", "program": "The DFT code, phono3py 4.13 and FourPhonon 1.3, with our own scripts for the force constants"}, "notes": ["The conductivity is a mean over directions, for the perfect lattice as it is at 0 K, whether or not that survives to this temperature.", "The force constants were fitted to the forces in 116 randomly displaced supercells, with Born charges found by perturbation theory with PBEsol+U, on the crystal as relaxed in that.", "The strongest bonds set the cubic forces' share, which says little of a loosely held atom.", "The carriers' medians are weighted by the heat that each mode carries, and that of the free path needn't be the product of the other two. These medians follow whichever modes still carry the heat, so more scattering can raise them.", "Branches are counted from the lowest at each wavevector.", "The phonons' mesh has 729 wavevectors, and a listed mode's share of the heat is that of all its equivalent wavevectors together. The modes nearest Γ also stand for the longer waves that the mesh misses, so their shares, and those of the lowest frequencies, depend on the mesh.", "Tunnelling between branches is in the conductivity, and is left out of the shares of the heat and of the medians. Tunnelling isn't calculated again for any figure in grains, with one isotope or without four-phonon scattering.", "The grains' walls are taken to scatter every phonon.", "The heat capacity and the diffusivity too are the vibrations' alone.", "Wavevectors q are in the reciprocal axes of the conventional cell.", "The remaining notes are on the crystal's structure and ground state.", "r²SCAN+U can choose the wrong magnetic order, or give one to a crystal that really has none.", "A U can give moments to a compound with one d electron that really has none, as it does the metal SrVO₃, and VO₂, whose ions really pair."], "caution": "Some of these results are doubtful; see the notes after them.", "values": {"conductivity_W_per_m_K": 5.4, "conductivity_by_axis_W_per_m_K": {"a": 5.8, "b": 4.7, "c": 5.3}, "principal_conductivities_W_per_m_K": [4.7, 5.2, 6.2], "isotopically_pure_conductivity_W_per_m_K": 5.4, "conductivity_in_100_nm_grains_W_per_m_K": 4.7, "lattice_thermal_diffusivity_mm2_per_s": 1.7, "isochoric_heat_capacity_MJ_per_m3_K": 3.14, "heat_carriers": {"median_free_path_nm": 4.5, "median_speed_km_per_s": 4.1, "median_lifetime_ps": 1.2, "percent_of_heat_capacity_that_carries_half_the_heat": 2.6}, "frequency_below_which_heat_is_carried_cm-1": {"50%": 128, "90%": 309}, "percent_of_heat_by_frequency_cm-1": {"0 to 50": 13, "50 to 100": 26, "100 to 150": 18, "150 to 200": 12, "200 to 250": 12, "250 to 300": 9, "300 to 350": 5, "350 to 400": 2, "over 400": 4}, "percent_of_heat_by_branch": {"1": 23, "2": 16, "3": 17, "4": 5, "5": 4, "6": 3, "7 to 36": 32}, "modes_that_carry_the_most_heat": [{"branch": 1, "at": "q = (1/9, 0, 0)", "equivalent_wavevectors": 2, "frequency_cm-1": 35, "speed_km_per_s": 4.8, "lifetime_ps": 33, "percent_of_heat": 2.8}, {"branch": 1, "at": "q = (0, 0, 1/9)", "equivalent_wavevectors": 2, "frequency_cm-1": 33, "speed_km_per_s": 4.8, "lifetime_ps": 26, "percent_of_heat": 2.2}, {"branch": 3, "at": "q = (0, 0, 1/9)", "equivalent_wavevectors": 2, "frequency_cm-1": 66, "speed_km_per_s": 8.8, "lifetime_ps": 7.3, "percent_of_heat": 2.1}, {"branch": 3, "at": "q = (1/9, 0, 0)", "equivalent_wavevectors": 2, "frequency_cm-1": 67, "speed_km_per_s": 8.8, "lifetime_ps": 7.0, "percent_of_heat": 2.0}, {"branch": 1, "at": "q = (1/9, 0, −1/9)", "equivalent_wavevectors": 2, "frequency_cm-1": 43, "speed_km_per_s": 4.8, "lifetime_ps": 22, "percent_of_heat": 1.9}, {"branch": 3, "at": "q = (0, 1/9, 0)", "equivalent_wavevectors": 2, "frequency_cm-1": 65, "speed_km_per_s": 7.8, "lifetime_ps": 6.3, "percent_of_heat": 1.8}, {"branch": 3, "at": "q = (1/9, 0, −1/9)", "equivalent_wavevectors": 2, "frequency_cm-1": 67, "speed_km_per_s": 7.9, "lifetime_ps": 7.1, "percent_of_heat": 1.7}, {"branch": 3, "at": "q = (0, 1/9, 1/9)", "equivalent_wavevectors": 4, "frequency_cm-1": 99, "speed_km_per_s": 8.7, "lifetime_ps": 2.5, "percent_of_heat": 1.3}], "heat_capacity_weighted_anharmonic_linewidth_percent_of_frequency": 4.3, "cubic_forces_at_classical_thermal_displacements_percent_of_harmonic": 15, "four_phonon_percent_of_heat_carrying_phonons_scattering": 11, "tunnelling_percent_of_conductivity": 19}, "measured": ["Measured: thermal conductivity 3.5 W/(m K) (polycrystal, 99% dense, 295 K, laser flash)."], "structure": {"cell": {"a": 5.362, "b": 4.458, "c": 5.351, "beta": 111.95}, "sites": [["V", "4e", 0.2482, 0.01, 0.2363], ["O", "4e", 0.1021, 0.7019, 0.4053], ["O", "4e", 0.4018, 0.2006, 0.6085]], "relaxed_in": "r²SCAN+U (U = 1 eV on V)", "starting_structure": "a measured one from the Crystallography Open Database"}, "ground_state": {"method": "r²SCAN+U", "program": "dft", "energy_above_hull_meV_per_atom": 0, "magnetic_order": "ferromagnetic", "kind_of_order_is_decided_in_this_method": false}, "notes_on_the_results": {"notes": ["The direction of the lowest principal value lies along b.", "The forces are those of its ferromagnetic order at 0 K. Heat that the spins carry is left out, and so is their scattering of phonons. In our test at 300 K, MnF₂, MnO and MnTe, and NiO and Fe₂O₃ with a U, came out at 0.7 to 1.4 times their measured conductivities, but Cr₂O₃ at 3.4 times.", "The conductivity would be 10% higher without four-phonon scattering, and unchanged in the relaxation-time approximation.", "Our own correction for the longest sound waves, which phono3py's mesh samples poorly, gives 9% of the conductivity.", "At 300 K its phonons are strongly damped. Heat then also shifts their frequencies, which is left out, and can change the value by a third or more.", "A separate calculation of its harmonic spectrum, by frozen waves, found no imaginary mode at its own wavevectors.", "The remaining notes are on the crystal's structure and ground state.", "The magnetic order is undecided, since the lowest states are too close to rank with confidence.", "The gap depends on the order: in r²SCAN+U and on the same k-points, another state, with opposed spins and no net moment, has a gap that is 0.41 eV wider."], "on_the_method": {"known_error": "In our test of r²SCAN near 300 K on 7 crystals with such strongly damped phonons, it was typically a factor of 1.4 from the measured value, and mostly too low. None of those was a metal or a magnet, or held hydrogen."}}, "run_times": {"this_property": ["Drawing of randomly displaced supercells: 1 s on 4 vCPUs (AMD EPYC).", "r²SCAN+U single point, 122 runs (spin-polarised): from 23 s (36 atoms, 18 k-points) to 8.1 min (60 atoms, 36 k-points) on 16 vCPUs, summing to 2.9 h.", "PBEsol+U single point, 4 runs (12 atoms, spin-polarised): from 4 s (60 k-points, light settings) to 8 s (72 k-points) on 4 vCPUs (AMD EPYC), summing to 25 s.", "PBEsol+U single point (12 atoms, 480 k-points, spin-polarised): 16 s on 16 vCPUs (AMD EPYC).", "PBEsol+U search for the lowest filling of the orbitals, 2 runs (12 atoms, 24 k-points, spin-polarised, light settings): 3 to 23 s each on 4 vCPUs (AMD EPYC).", "PBEsol+U relaxation, 3 runs (12 atoms, spin-polarised): from 19 s (160 k-points, 4 steps) to 33 s (160 k-points, 10 steps) on 16 vCPUs (AMD EPYC), summing to 71 s.", "PBEsol+U single point with band energies, 3 runs (12 atoms, 350 k-points, spin-polarised): from 9 s (bands at 17 k-points) to 23 s (bands at 310 k-points) on 16 vCPUs, summing to 43 s.", "PBEsol+U DFPT permittivity and Born charges with their ground state (12 atoms, 350 k-points, 480-point k-mesh for the field's response in a reduced basis, spin-polarised): 3.6 min on 16 vCPUs (AMD EPYC).", "phono3py and FourPhonon, phonon Boltzmann transport with three-phonon scattering and randomly sampled four-phonon processes, after a fit of force constants to given forces (12 atoms, 729 three-phonon q-points): 8.1 min on 16 vCPUs (AMD EPYC).", "Together these used 51 vCPU-hours."]}}